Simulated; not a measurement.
{"formula": "K4NpPu3S8", "space_group": "R-3m", "property": "refractive index and optical absorption", "method": {"name": "r²SCAN+rVV10 by independent particles, moved to HSE06's gap, without excitons, local fields, phonons or spin–orbit coupling", "program": "dft", "known_error": "In our test on PbTe, whose gap spin–orbit coupling nearly closes, this method falsely made it a solar cell of 28% efficiency."}, "notes": ["Spin–orbit coupling, which is left out, splits a partly filled f shell, and may change the gap and this spectrum markedly.", "The onsets share the error of HSE06's gap. We have no test on such magnets, and in our tests on four magnetic dioxides of actinides HSE06 missed the measured gap by 0.3 eV on average.", "Coordinates of k are in the reciprocal axes of the conventional cell.", "The remaining notes are on the crystal's structure and ground state.", "A partly filled 5f shell has several states in r²SCAN, and a calculation can end in one that is up to 0.1 eV per atom above the lowest, with another gap and another ranking of the magnetic orders.", "The ground state's moments on neptunium and plutonium are the spins alone, without the orbital moments that spin–orbit coupling brings. The real moments on neptunium and plutonium, and their order, may be quite different, or they may vanish.", "r²SCAN puts the filled 5f levels of neptunium and plutonium too high and the empty ones too low, so the real gap may be much wider than r²SCAN's.", "With spin–orbit coupling a gap in r²SCAN+rVV10 is usually too narrow, so it needn't be nearer the real one than the gap without.", "r²SCAN+rVV10 can choose the wrong magnetic order, or give one to a crystal that really has none."], "caution": "Some of these results are doubtful; see the notes after them.", "structure": {"cell": {"a": 8.286, "c": 21.675}, "sites": [["K", "3a", 0, 0, 0], ["K", "9e", 0.5, 0, 0], ["Np", "3b", 0, 0, 0.5], ["Pu", "9d", 0.5, 0, 0.5], ["S", "6c", 0, 0, 0.235], ["S", "18h", 0.1664, 0.8336, 0.569]], "relaxed_in": "r²SCAN+rVV10", "starting_structure": "a calculated one from the Alexandria database"}, "values": {"refractive_index_at_long_wavelengths": 2.37, "electronic_permittivity": 5.63, "refractive_index_at_589_nm": 2.23, "refractive_index_at_589_nm_by_polarisation": {"across c": 2.27, "along c": 2.21}, "birefringence_at_long_wavelengths": 0.368, "birefringence_at_589_nm": 0.069, "abbe_number": null, "onset_of_direct_absorption_at_1_per_μm_eV": 1.69, "onset_above_band_gap_eV": 0.0, "onset_of_direct_absorption_at_10_per_μm_eV": 1.9, "direct_absorption_at_589_nm_per_μm": 14, "efficiency_of_an_ideal_solar_cell_0.5_μm_thick_by_direct_absorption_percent": 29.0}, "ground_state": {"method": "r²SCAN+rVV10", "program": "dft", "energy_above_hull_meV_per_atom": 0, "magnetic_order": "ferromagnetic", "kind_of_order_is_decided_in_this_method": false}, "notes_on_the_results": {"notes": ["Spin–orbit coupling takes much of r²SCAN+rVV10's gap, so this spectrum, which lacks it, may be far from the real one.", "Every transition is moved up by 1.00 eV, which makes the least direct gap 1.69 eV, as in HSE06. That is also its band gap. The calculated cell is nearly 4 copies of a smaller one, whose bands it folds together, so the least direct gap here may be an indirect gap of that smaller cell.", "The transition across r²SCAN+rVV10's least direct gap, at the zone-boundary point k = (0, 0, 1.5) in this cell's folded zone, is forbidden or nearly so: its Kane energy 2|p|²/m is under 0.01 eV. The first transition at that point whose mean Kane energy is 1 eV or more lies 0.76 eV higher.", "Some polarisation reaches 1 per μm at 1.69 eV, and at 1.79 eV all of them do, a spread of 0.10 eV. By axis, it is first reached at 1.69 eV across c and 1.79 eV along c.", "Up to 9 eV, the mean ε₂, smoothed by 0.1 eV, has peaks of 3.4 at 2.0 eV, 3.1 at 2.5 eV, 1.9 at 3.7 eV and 5.2 at 6.3 eV.", "Light of 589 nm lies above the direct gap, so the index there is the real part of a complex one, which we haven't tested and which can change fast with the wavelength. The mean index doesn't rise from 656 nm to 486, where it is 2.88 and 2.16, so it has no Abbe number.", "Sunlight (AM1.5G) offers 22.6 mA/cm² above the band gap of 1.69 eV, of which a film 500 nm thick on a mirror, with no reflection at its front, absorbs 22.6. With only the radiative loss of a perfect absorber with that gap, a film's efficiency would be 29.0%. That is as uncertain as the absorption near the edge.", "The shift exceeds the gap that it corrects, so the strength of the absorption near the edge is uncertain. Where that absorption is strong, the index is uncertain too, even at long wavelengths. In a magnet one shift for all transitions is crude, and those within an ion's own shell, which colour many such crystals, are missing. With Np and Pu, spin–orbit coupling could lower the edge by anything from almost nothing to about 1.2 eV, and no value from this spectrum is corrected for that. If p, d or f levels of Np and Pu form a band edge, spin–orbit coupling mixes them, which can brighten a weak or forbidden transition, though not one that parity forbids, and can shrink the spread between polarisations. r²SCAN+rVV10 misplaces the f levels of Np and Pu, so the transitions from or to them are unreliable.", "The remaining notes are on the crystal's structure and ground state.", "The magnetic order is undecided, since the lowest states are too close to rank with confidence."]}, "run_times": {"this_property": ["HSE06 single point with band energies, 2 runs (16 atoms, 16 k-points, bands at 4 k-points, spin-polarised): 2.4 to 7.4 min each on 16 vCPUs.", "PBEsol+U single point, 4 runs (16 atoms, 9 k-points, spin-polarised): 20 s to 2.6 min each on 4 vCPUs (Intel Xeon), summing to 5.9 min.", "PBEsol+U search for the lowest filling of the orbitals (16 atoms, 9 k-points, spin-polarised, light settings): 2.1 min on 4 vCPUs (Intel Xeon).", "r²SCAN+rVV10 single point with independent-particle optics, 2 runs (16 atoms, 256 k-points, spin-polarised): 2.8 min (1 k-point for the optics, 73 empty bands) and 31 min (125 empty bands, k·p interpolation between the k-points) on 16 vCPUs (Intel Xeon).", "Together these used 12 vCPU-hours."]}}